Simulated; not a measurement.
{"formula": "Ag2CuPSe4", "space_group": "I-4", "property": "point defect", "of": {"defect": "Se vacancy"}, "method": {"name": "r²SCAN supercell at one k-point, searched from several starting structures in PBEsol, corrected for its size, and set against HSE06's band edges", "program": "VASP 6.6.1, with our DFT code for the band edges and the permittivity, and pydefect 0.10.1 for the correction", "known_error": "Seven anion vacancies' levels were 0.6 eV from measured ones on average; formation energies were 0.5 eV off for Schottky and Frenkel pairs, nearly all in halides, and a like calculation of neutral oxygen vacancies was 0.8 eV off."}, "notes": ["Charges from +2 to 0 were calculated, in a supercell of 48 atoms whose images lie 10.8 Å apart. There, at one mean-value k-point, away from Γ, VASP relaxed seven defect structures with PBEsol, and then, with r²SCAN, the best at each charge that the defect held. A relaxation stops, often at its first step in the second functional, once it is predicted to gain under 4 meV more in the first or 8 meV in the second, and that gain is counted. One that runs out of steps may have up to 50 meV left. The size correction (after Kumagai and Oba) uses a static permittivity taken as 12.0 to 12.9 by axis. In our DFT code's perturbation theory with r²SCAN a polar vibration is too near zero in frequency to fix the permittivity, and that vibration is taken as real and very soft.", "The remaining notes are on the crystal's structure and ground state.", "r²SCAN puts Cu's and Ag's filled d levels too high, so such a compound's gap is typically 0.6 to 1.1 eV too narrow, and can close."], "caution": "Some of these results are doubtful; see the notes after them.", "structure": {"cell": {"a": 5.94, "c": 10.575}, "sites": [["Ag", "2a", 0, 0, 0], ["Ag", "2c", 0, 0.5, 0.25], ["Cu", "2b", 0, 0, 0.5], ["P", "2d", 0, 0.5, 0.75], ["Se", "8g", 0.202, 0.2648, 0.6273]], "relaxed_in": "r²SCAN", "starting_structure": "a calculated one from the Alexandria database"}, "values": {"host_band_gap_eV": 1.28, "stable_charges": [0], "further_charges_may_be_stable": true, "transition_levels": [], "formation_energy_with_fermi_level_at_valence_band_top_eV": {"+2": 1.34, "0": 1.21}, "formation_energy_with_fermi_level_in_mid_gap_eV": 1.21, "growth_for_these_energies": {"favours_the_defect": "most", "chemical_potentials_from_elements_at_0_K_eV": {"Se": -0.12}, "in_equilibrium_with": ["the phases into which the crystal would decompose, in its place", "solid CuSe from our own calculations", "solid Ag₂PSe₃ from the Materials Project", "solid Ag₇PSe₆ from the Materials Project", "solid Cu₃PSe₄ from the Materials Project"]}, "opposite_growth": {"chemical_potentials_from_elements_at_0_K_eV": {"Se": 0.0}, "in_equilibrium_with": ["the phases into which the crystal would decompose, in its place", "elemental Se"], "adds_to_formation_energy_eV": 0.12}}, "ground_state": {"method": "r²SCAN", "program": "our DFT code", "energy_above_hull_meV_per_atom": 13, "magnetic_order": "none"}, "notes_on_the_results": {"notes": ["Aligned by the mean electrostatic potential, HSE06's valence-band top lies 0.43 eV below r²SCAN's, and its conduction-band bottom 0.22 eV above r²SCAN's, whose gap is 0.62 eV with the supercell's settings. Unless it is said below, a deep level stays put while those edges move, so its depth changes by that edge's shift.", "The defect is neutral at every Fermi level, with no level in the gap. No positive state was found to be stable in the gap (though the crossing (+2/0) lies only 0.07 eV inside the valence band).", "At a charge of 0, its nearest P (at first 2.25 Å away) moves about 0.15 Å inwards, its nearest Cu (at first 2.39 Å away) moves about 0.8 Å outwards, and its 2 nearest Ag (at first 2.63 to 2.70 Å away) move by 0.7 to 0.9 Å outwards.", "These energies put the crystal 13 meV per atom above its competing phases of other formulas, which is within the functional's error, so it is taken as level with them, which narrows the chemical potentials' range or fixes them.", "No run was made at a negative charge, since the search stops where PBEsol shows no level of the defect's own for more electrons, so such a state isn't ruled out. Not every starting structure settled in the search for a distortion that traps an electron at a charge of +2, so a lower state at a charge of +1 may have been missed.", "These further numbers aren't settled. A state at a charge of +1 isn't counted, since a carrier is too loosely held for this method to be trusted on its energy. If it is counted, then by r²SCAN's own states, at +2, +1 and 0, (+1/0) lies 0.03 eV above the valence-band top. A carrier in a wide orbital is counted from its band edge there, and moves with it from r²SCAN to HSE06. The energy of so spread a hole depends on the cell. At its one k-point, the perfect crystal's highest filled level lies 0.11 eV below the valence-band top.", "At a charge of +2, where it isn't stable, the last carriers may be the band's own, which only so small a cell holds near the defect."]}, "run_times": {"this_property": ["Our DFT code, r²SCAN single point (8 atoms, 4×4×4 k-mesh): 10 s on 4 vCPUs (AMD EPYC).", "Our DFT code, HSE06 single point with band energies (8 atoms, 75 k-points, bands at 2 k-points): 63 s on 16 vCPUs (AMD EPYC).", "Our DFT code, r²SCAN single point with band energies (8 atoms, 5×5×5 k-mesh, bands at 4 k-points): 13 s on 4 vCPUs (AMD EPYC).", "Our DFT code, r²SCAN DFPT Γ-point phonons, permittivity and Born charges with their ground state (8 atoms, 200 k-points, further k-points of its own for the field's response): 97 s on 16 vCPUs (AMD EPYC).", "Our DFT code, r²SCAN DFPT Γ-point phonons with their ground state (8 atoms, 800 k-points): 2.3 min on 16 vCPUs (AMD EPYC).", "pydefect, finite-size charge corrections, 6 runs: 2 s each on 4 vCPUs (Intel Xeon), summing to 12 s.", "Its runs, timed or not, include those on the perfect crystal, and any on an element, but not those behind its hull of competing phases."]}}